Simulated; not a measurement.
{"material": "amorphous Ti₆₃Nb₃₀Ta₇ oxide", "nominal_atomic_percent": {"Nb": 9.42, "O": 68.6, "Ta": 2.2, "Ti": 19.78}, "how_its_cells_were_made": "The learned potential PET-MAD-S 1.6 cooled 6 melts of about 102 atoms (starting temperature 3200 to 3700 K) at 70 to 81 K/ps, with its pressure corrected to DFT's, to 45% of their starting temperature, and then to 300 K in a few ps. VASP, in r²SCAN+rVV10 without spin, then relaxed each glass's atoms and volume at 0 K. Springs kept the hot anions from pairing. So fast a quench leaves more disorder than a real glass has, and the composition may really crystallise or unmix.", "cell": "Number 4 of 6. One cell's values scatter about the glass's.", "atoms_in_the_cell": {"Nb": 10, "O": 70, "Ta": 2, "Ti": 20}, "structure": {"method": "A learned potential's quench, last relaxed in r²SCAN+rVV10 by our DFT code.", "cubic_cell_side_angstrom": 10.855, "positions_angstrom": {"Nb": [[8.42, 4.31, 9.17], [9.37, 0.88, 4.03], [3.47, 1.75, 2.57], [5.69, 1.94, 9.01], [0.58, 8.66, 3.35], [7.3, 6.57, 2.02], [6.09, 3.61, 1.01], [1.6, 0.65, 5.16], [7.2, 10.1, 6.63], [0.86, 5.78, 5.57]], "O": [[4.94, 3.5, 10.14], [10.81, 9.66, 1.81], [6.88, 2.42, 2.5], [9.37, 5.86, 9.27], [3.36, 6.4, 10.71], [8.31, 6.95, 0.57], [5.92, 9.95, 4.82], [10.78, 6.9, 1.37], [6.06, 10.68, 1.73], [6.94, 6.68, 6.56], [8.96, 0.7, 0.01], [4.43, 3.6, 2.09], [5.26, 0.27, 9.56], [9.84, 8.27, 4.07], [0.67, 4.13, 6.7], [0.56, 1.44, 0.66], [7.81, 4.08, 0.12], [0.98, 6.71, 9.94], [8.26, 0.41, 5.4], [6.1, 3.25, 5.48], [1.69, 10.0, 10.47], [4.38, 9.14, 3.03], [7.48, 2.3, 8.72], [4.54, 2.86, 7.59], [5.91, 0.88, 7.06], [8.11, 10.47, 2.98], [4.11, 9.01, 0.12], [2.52, 0.37, 3.43], [3.52, 1.08, 0.79], [5.79, 5.6, 0.42], [8.25, 8.66, 6.05], [9.79, 1.9, 7.19], [7.67, 5.16, 4.94], [2.22, 2.96, 3.03], [10.73, 4.49, 4.37], [9.78, 2.94, 9.65], [4.2, 7.77, 5.58], [9.93, 8.87, 10.2], [8.74, 2.77, 4.56], [8.53, 4.17, 7.15], [7.24, 7.73, 3.68], [6.56, 4.93, 8.63], [1.99, 9.11, 4.64], [0.07, 10.59, 4.13], [3.58, 0.04, 5.81], [8.95, 6.1, 3.03], [2.23, 8.51, 8.28], [1.03, 10.68, 6.67], [4.51, 6.94, 8.63], [2.75, 4.89, 4.89], [10.07, 6.54, 5.99], [6.46, 1.88, 0.18], [4.81, 5.26, 6.6], [0.96, 6.72, 3.86], [4.78, 1.65, 3.99], [6.1, 8.04, 1.63], [8.16, 10.62, 8.13], [2.8, 2.38, 5.92], [1.69, 5.14, 1.94], [10.77, 0.22, 9.03], [2.94, 0.4, 8.68], [6.71, 4.81, 2.58], [2.18, 8.09, 1.85], [9.25, 1.66, 2.26], [2.11, 6.24, 6.98], [5.85, 9.0, 7.4], [0.16, 1.93, 4.96], [4.02, 6.28, 2.54], [10.22, 4.08, 1.49], [3.13, 4.82, 8.68]], "Ta": [[10.78, 10.48, 0.14], [4.63, 1.7, 5.9]], "Ti": [[3.26, 4.34, 6.9], [10.0, 2.48, 0.67], [3.86, 9.31, 4.78], [1.56, 10.23, 8.41], [3.13, 4.76, 3.08], [6.74, 4.82, 6.62], [10.6, 5.34, 2.72], [1.78, 6.61, 0.86], [7.49, 0.88, 1.49], [7.21, 3.6, 4.05], [2.48, 6.8, 8.77], [10.06, 3.28, 6.05], [6.46, 9.48, 3.12], [4.2, 7.94, 1.62], [9.2, 1.18, 8.7], [8.5, 7.15, 5.06], [9.96, 7.14, 10.54], [3.62, 10.62, 10.4], [4.83, 5.38, 9.74], [5.26, 7.34, 6.99]]}}, "density": {"method": "The volume that VASP's r²SCAN+rVV10 gave after the learned potential's quench.", "known_error": "It was 4% from the measured density (root mean square) in 45 oxide glasses and dense films.", "g_per_cm3": 4.37}, "thermal_conductivity": {"method": "Calculated by the harmonic theory of Allen and Feldman, in r²SCAN+rVV10 without spin, by our plane-wave PAW DFT code. That relaxed the cell's atoms again at its volume, to 0.003 eV/Å, and found its force constants by perturbation theory, at 500 eV and Γ. They were interpolated to 4×4×4 wavevectors, with the long-ranged forces of the Born charges. A mode's diffusivity sums its couplings to the others by the heat flux, and we gave that sum's delta function a Gaussian's standard deviation of 1.2 meV, which is four spacings of the lower half of the modes. The modes have Bose–Einstein statistics, and the structure is frozen at every temperature. Anharmonicity, the long free paths of sound waves, any electrons' heat and a film's interfaces are left out.", "known_error": "It usually reads low, and it failed its check on films. For about 55 bulk oxide glasses at room temperature, it gave a median 0.8 of the measured value, and 0.65 to 1.1 for eight in ten. About a quarter of those were measured as diffusivities, which we multiplied by our own heat capacities. For 19 oxide and nitride films the median was 0.8 too, but that range was 0.5 to 1.6, and it predicted the changes between one laboratory's films no better than assuming none. In–Zn and In–Ga–Zn oxides read 0.45 to 0.75, and no oxide of Hf or Zr could be checked. Other temperatures are nearly unchecked, and the cold values can be much lower still, as Si₃N₄'s was at 100 K.", "at_300_k_w_per_m_k": 1.01, "along_x_y_and_z_at_300_k_w_per_m_k": [0.948, 1.06, 1.02], "by_temperature_w_per_m_k": {"100 K": 0.474, "150 K": 0.678, "200 K": 0.825, "250 K": 0.93, "300 K": 1.01, "400 K": 1.1, "500 K": 1.16, "600 K": 1.19}}, "dielectric_response": {"method": "Perturbation theory in r²SCAN+rVV10 by our DFT code, on a shifted 2×2×2 mesh, with the ions' part from the harmonic modes at Γ. One soft mode can dominate that part in a cell.", "known_error": "These weren't themselves checked against measurements. In 356 oxide cells both constants were a median 2% above those of a method in VASP, whose static constant erred by about 25% against measured oxides. That one was 1.6 to 1.8 times too high for five of nine films with much La or Zr, and only 0.4 to 0.6 of the four highest measured constants, those of Nb₂O₅, SrTa₂O₆, LaLuO₃ and a bismuth borate.", "electronic_dielectric_constant": 5.22, "static_dielectric_constant": 35.7, "mean_born_charges_e": {"Nb": 6.45, "O": -2.65, "Ta": 6.45, "Ti": 5.39}}, "run_times": ["r²SCAN+rVV10 relaxation, perturbation theory with a field and Allen–Feldman sums in our DFT code (102 atoms): 582 s on 16 vCPUs (AMD EPYC)."]}